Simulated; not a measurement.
{"formula": "ZnCo2O4", "space_group": "Fd-3m", "property": "the paramagnet's gap, local moments and mass enhancement, from its d electrons' repulsion", "method": {"name": "DFT+DMFT, starting from the crystal as relaxed in r²SCAN+U (U = 2.3 eV on Co)", "program": "w2dynamics 1.1.5; Quantum ESPRESSO 7.5; TRIQS 4.0.2", "settings": {"double_counting": "following", "kelvin": 600, "anion_u": true}, "run_in": "r²SCAN+DMFT at 600 K", "by_quantity": ["band gap: r²SCAN+DMFT at 600 K, paramagnetic"], "in_general": "Dynamical mean-field theory solves open d shells' density–density repulsion by quantum Monte Carlo, without magnetic order, spin–orbit coupling or correlations between atoms. It starts from DFT, with a fixed U lowering anions' p levels. U is from linear response (±0.5 eV), and J 70% of the atom's. Gaps are mostly within 1 eV of measurement (Fe₂O₃'s is nearly doubled), γ within about threefold. Some Mott insulators stay metallic. Its bands are r²SCAN's, or PBEsol's if that loop fails, lets a d count run away or loses a high spin. In our tests its gaps on r²SCAN's and PBEsol's bands differed by up to about 0.8 eV, either way. On r²SCAN's its γ was lower in 9 of 10 metals, typically by 15%, and so further below measurement in 8. On r²SCAN's bands over a third of the high-spin oxides of Mn, Fe and Co didn't settle, and so got no values. On PBEsol's, the fluoride MnF₂'s gap is 2 to 4 eV too narrow. Quantum ESPRESSO gives the bands and U. TRIQS gives the orbitals and lattice sums, and w2dynamics the Monte Carlo, which TRIQS repeats. Our own scripts run the loop, fit the self-energy, and derive gaps, masses and γ.", "caveats": ["A broad band may give none, though it holds many states. The gap is found from a self-energy that is continued from imaginary frequencies, so gaps that differ by under about 0.4 eV may differ only by noise.", "Hund's coupling, the double counting and the use of a U on anions were chosen here to suit measured gaps, masses and heat capacities, perhaps including this crystal's."]}, "notes": ["DFT+DMFT of the paramagnet at 600 K, by w2dynamics and TRIQS on Quantum ESPRESSO's r²SCAN bands without spin (with a GGA's pseudopotentials). The p levels are lowered by a fixed U, from linear response in other compounds: 8 eV on O. The d shells have U from linear response in PBEsol and J at 70% of the free atom's: 7.5 and 0.88 eV for Co."], "structure": {"origin_choice": 2, "cell": {"a": 8.068}, "sites": [["Zn", "8a", 0.125, 0.125, 0.125], ["Co", "16d", 0.5, 0.5, 0.5], ["O", "32e", 0.2638, 0.2638, 0.2638]], "relaxed_in": "r²SCAN+U (U = 2.3 eV on Co)", "starting_structure": "a calculated one from the Materials Project"}, "values": {"paramagnet's_state_by_DMFT_(insulator_semimetal_bad_metal_damped_metal_or_Fermi_liquid)": "insulator", "paramagnet's_gap_by_DMFT_in_eV": 2.7, "magnetic_ions'_share_of_the_states_at_the_poorer_edge_of_the_gap_by_DMFT_taken_as_0_if_there_is_no_gap_or_a_wide_band_sets_it_in_%": 0, "mass_enhancement_by_DMFT": null, "electronic_heat_capacity_coefficient_γ_by_DMFT_per_formula_unit_in_mJ/(mol_K²)": null, "paramagnet's_largest_lasting_local_moment_along_one_axis_by_DMFT_in_μB": 0, "largest_instantaneous_local_moment_along_one_axis_by_DMFT_in_μB": 0.91}, "notes_on_the_results": {"notes": ["The paramagnet is an insulator, with a gap of 2.7 eV, where the bands have a gap of 1.6 eV. In their nearest 0.5 eV, the main bodies of states are 82% Co d on the filled side and 76% Co d on the empty one.", "Co's d shell holds 6.89 electrons with its share of the bonds (7.09 in the bands), and that number fluctuates by ±0.70. Electrons in each orbital, lowest level first: t₂g 1.99; t₂g 1.99 × 2; eg 0.46 × 2.", "Co's moment is 0.91 μB at any instant, as a root mean square along one axis, and 0.00 μB of that lasts rather than being screened. Its d states peak at about −1.9 and +1.9 eV from the middle of the gap. Peaks that lie over 1 eV away are rough, and may merge. A broad band may give none, though it holds many states. The gap is found from a self-energy that is continued from imaginary frequencies, so gaps that differ by under about 0.4 eV may differ only by noise."]}, "run_times": {"this_calculation": ["Quantum ESPRESSO, DFPT@PBEsol linear-response Hubbard U with its ground state (14 atoms, 1 perturbed atom, coarse k- and q-meshes): 7.0 min on 16 vCPUs (Intel Xeon)."]}}